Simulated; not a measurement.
{"formula": "CaSO4", "space_group": "Cmcm", "property": "point defect", "of": {"defect": "Mg on Ca's site"}, "method": {"name": "DD-RSH-CAM supercell at one k-point, with the atoms held where r²SCAN left them after a search in PBEsol, and corrected for its size", "program": "VASP 6.6.1, with our DFT code for the band gap and the permittivities, and pydefect 0.10.1 for the correction", "known_error": "This sort of defect wasn't checked systematically, but donors' levels deeper than 0.1 eV were 0.4 eV from measured ones on average, and anion vacancies' 0.2 eV."}, "notes": ["Charges from +2 to −2 were calculated, in a supercell of 72 atoms whose images lie 9.9 Å apart. There, at one mean-value k-point, away from Γ, VASP relaxed 15 defect structures with PBEsol, and then, with r²SCAN, the best at each charge that the defect held. A relaxation stops, often at its first step in the second functional, once it is predicted to gain under 4 meV more in the first or 8 meV in the second, and that gain is counted. One that runs out of steps may have up to 50 meV left. The size correction (after Kumagai and Oba) uses a static permittivity of 5.8 to 7.3 by axis.", "VASP then ran DD-RSH-CAM on four of the defect's structures and on the perfect cell, with the atoms held. Those are the states that were stable in r²SCAN or might become so, and the hybrid hasn't tested any other charge. The valence-band top is the perfect cell's highest level, moved by r²SCAN's step from its k-point to the true top, and the gap of 10.8 eV is DD-RSH-CAM's by our DFT code. DD-RSH-CAM's share of exact exchange falls from 100% at short range to 39% at long range, which is the inverse of the crystal's electronic permittivity, and is half way between at 0.3 Å.", "In our tests on nine oxides of Zn, Cd or main-group metals, DD-RSH-CAM's gap was always wider than the measured one, by 0.7 eV on average. So this gap may be too wide, and levels may lie nearer one edge or both than is given.", "The remaining notes are on the crystal's structure and ground state.", "The gap in r²SCAN is typically 20 to 30% too narrow, by our tests."], "caution": "Some of these results are doubtful; see the notes after them.", "values": {"host_band_gap_eV": 10.83, "stable_charges": [1, 0, -2], "transition_levels": [{"charges": "+1/0", "above_valence_band_eV": 1.89, "below_conduction_band_eV": 8.94}, {"charges": "0/-2", "above_valence_band_eV": 8.62, "below_conduction_band_eV": 2.21}]}, "structure": {"cell": {"a": 7.005, "b": 6.203, "c": 7.011}, "sites": [["Ca", "4c", 0, 0.1495, 0.25], ["S", "4c", 0, 0.6531, 0.25], ["O", "8f", 0, 0.2036, 0.5813], ["O", "8g", 0.1702, 0.512, 0.25]], "relaxed_in": "r²SCAN", "starting_structure": "a measured one from the Crystallography Open Database"}, "ground_state": {"method": "r²SCAN", "program": "our DFT code", "energy_above_hull_meV_per_atom": 0, "magnetic_order": "none"}, "notes_on_the_results": {"notes": ["As the Fermi level rises through the gap, the defect's charge goes from +1 to 0, then −2. (+1/0) lies 1.89 eV above the valence-band top and 8.94 eV below the conduction-band bottom. (0/−2) lies 8.62 eV above the valence-band top and 2.21 eV below the conduction-band bottom. It takes more than one electron at once (negative U), and there the charge −1 lies 1.24 eV higher.", "Counting from the valence-band top, the study from r²SCAN's energies, in HSE06's gap of 8.1 eV, has (+1/0) at 1.04 eV; (0/−2) at 6.28 eV. That puts (+1/0) 7.05 eV and (0/−2) 1.82 eV below HSE06's conduction-band bottom. That study's energy at a charge of +1 isn't plain r²SCAN's, whose self-interaction tends to spread a carrier. The trapped hole's energy is taken from its orbital, as calculated in the same structure without that carrier.", "At a charge of 0, it has 8 O at 2.22 to 2.62 Å, where Ca had 8 O at 2.35 to 2.55 Å. At a charge of +1, with one unpaired electron and 74% of the atoms' spin on one O, it has 6 O at 2.15 to 2.24 Å, where Ca had 8 O at 2.35 to 2.55 Å (of which 2 O are now 2.91 Å away), and lies 0.3 Å off the site. At a charge of −2, it has 5 O at 2.00 to 2.29 Å, where Ca had 8 O at 2.35 to 2.55 Å (of which 3 O are now 2.93 to 3.52 Å away), and lies 0.9 Å off the site, and one O atom has moved 1.9 Å off its site.", "At a charge of −2, DD-RSH-CAM leaves a force of 3.4 eV/Å, net of any in the perfect cell, on an atom, so that state might gain up to some tenths of an eV by relaxing. With self-interaction taken out, the study in r²SCAN traps a hole 1.04 eV from the valence-band top, at a charge of +1. Methods can differ by half an eV or more on such a carrier, even on one structure.", "An electron that might trap itself beside it wasn't sought. This Mg has its usual valence at a charge of 0, so at −2 the last electrons may be trapped on the host's atoms beside it. Places off the site weren't searched at a charge of 0, and so small an ion may lie lower at one. Only the nearest neighbours are listed, so longer bonds may be left out."]}, "run_times": {"this_property": ["Our DFT code, r²SCAN DFPT permittivity and Born charges with their ground state (12 atoms, 72 k-points, further k-points of its own for the field's response): 7 s on 16 vCPUs (AMD EPYC).", "Our DFT code, RPA@r²SCAN dielectric matrix at one q-point with its ground state (12 atoms, 4 k-points, 635 empty bands, 150 eV screening cutoff): 12 s on 16 vCPUs (AMD EPYC).", "Our DFT code, DD-RSH-CAM single point (12 atoms, 32 k-points): 22 s on 16 vCPUs (AMD EPYC).", "Our DFT code, r²SCAN single point (12 atoms, 72 k-points): 7 s on 4 vCPUs (AMD EPYC).", "Our DFT code, HSE06 single point (12 atoms, 32 k-points): 12 s on 16 vCPUs (AMD EPYC).", "Our DFT code, r²SCAN single point with band energies (12 atoms, 108 k-points, bands at 4 k-points): 8 s on 4 vCPUs (AMD EPYC).", "Our DFT code, r²SCAN DFPT Γ-point phonons, permittivity and Born charges with their ground state (12 atoms, 72 k-points, further k-points of its own for the field's response): 16 s on 16 vCPUs (AMD EPYC).", "pydefect, finite-size charge corrections, 26 runs: 2 to 5 s each on 4 vCPUs, summing to 69 s.", "Its runs, timed or not, include those on the perfect crystal, and the semilocal search for the defect's structures."]}}